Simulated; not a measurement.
{"formula": "Nb6VSn", "space_group": "Pm-3", "property": "plasma frequency and Fermi velocity", "method": {"name": "r²SCAN", "program": "The DFT code and BoltzTraP2 26.3.1", "known_error": "In our tests on 28 metals, its plasma frequencies missed the measured ones by 13% in the median and were mostly too high, most of all in the magnets Fe and FeSn, at 1.7 and 2.6 times the measured."}, "notes": ["BoltzTraP2 interpolated the bands from 589 irreducible k-points. The sums over the Fermi surface are at 300 K, without spin–orbit coupling. The plasma frequency is Drude's, unscreened. All electrons are taken to have one mean free path λ, which isn't calculated. Correlations that make electrons heavier are left out.", "These are the figures of the magnetic order that is given, and can change much with that order.", "The remaining notes are on the crystal's structure and ground state.", "r²SCAN can give a metal moments that are too large, or that the real one lacks, and can choose the wrong order."], "values": {"plasma_frequency_eV": 2.64, "rms_fermi_velocity_1e5_m_per_s": 2.74, "resistivity_times_mean_free_path_1e-16_ohm_m2": 21.6, "spin_polarisation_of_current_percent": 6}, "structure": {"cell": {"a": 5.237}, "sites": [["Nb", "6f", 0.2401, 0, 0.5], ["V", "1a", 0, 0, 0], ["Sn", "1b", 0.5, 0.5, 0.5]], "relaxed_in": "r²SCAN", "starting_structure": "a calculated one from the Alexandria database"}, "ground_state": {"method": "r²SCAN", "program": "dft", "energy_above_hull_meV_per_atom": 6, "magnetic_order": "ferromagnetic"}, "notes_on_the_results": {"notes": ["The mean plasma frequency is 1.91 eV for the majority spin and 1.81 eV for the minority spin, which add in squares. In these sums the two spins have 0.23 and 0.40 states per eV and atom, with root-mean-square velocities of 3.28 and 2.37 × 10⁵ m/s. With one relaxation time, the current's spin polarisation is 6%, in favour of the majority spin."]}, "run_times": {"this_property": ["r²SCAN single point with band energies, 7 runs (8 atoms, 1,024 k-points, spin-polarised): from 11 s (bands at 38 k-points) to 27 s (bands at 320 k-points) on 16 vCPUs (AMD EPYC), summing to 2.5 min.", "BoltzTraP2, band interpolation and Boltzmann transport, 4 runs (8 atoms): from 4 s (13 bands, 38 irreducible k-points) to 7 s (14 bands, 589 irreducible k-points) on 4 vCPUs (AMD EPYC), summing to 19 s.", "Together these used 41 vCPU-minutes."]}}